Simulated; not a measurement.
{"formula": "K3ReO2(CN)4", "space_group": "P-1", "property": "refractive index and optical absorption", "method": {"name": "r²SCAN by independent particles, moved to HSE06's gap, without excitons, local fields, phonons or spin–orbit coupling", "program": "dft", "known_error": "In our tests on 54 crystals with direct gaps over 1.2 eV, it missed the refractive index measured below the gap by 3% on average, while Abbe numbers were about a quarter too high, and absorption near the edge was often only half the measured."}, "notes": ["If p, d or f levels of Re form a band edge, spin–orbit coupling mixes them, which can brighten a weak or forbidden transition, though not one that parity forbids, and can shrink the spread between polarisations.", "The onsets share the error of HSE06's gap. In our tests on 25 oxides of early transition metals to which it gave 2 to 4 eV, HSE06 missed the measured gap, mostly an edge of absorption, by 0.4 eV on average, and was usually too wide.", "Coordinates of k are in the reciprocal axes of the conventional cell.", "The remaining notes are on the crystal's structure and ground state.", "The gap in r²SCAN is typically 20 to 30% too narrow, by our tests."], "caution": "Some of these results are doubtful; see the notes after them.", "structure": {"cell": {"a": 6.315, "b": 6.968, "c": 7.45, "alpha": 107.87, "beta": 110.14, "gamma": 104.72}, "sites": [["K", "1a", 0, 0, 0], ["K", "2i", 0.4588, 0.6648, 0.3032], ["Re", "1g", 0, 0.5, 0.5], ["C", "2i", 0.1007, 0.4022, 0.7487], ["C", "2i", 0.3259, 0.7935, 0.6712], ["O", "2i", 0.1608, 0.3643, 0.3897], ["N", "2i", 0.1549, 0.3421, 0.8808], ["N", "2i", 0.4914, 0.0521, 0.2532]], "relaxed_in": "r²SCAN", "starting_structure": "a measured one from the Crystallography Open Database"}, "values": {"refractive_index_at_long_wavelengths": 1.71, "electronic_permittivity": 2.93, "refractive_index_at_589_nm": 1.75, "refractive_index_at_589_nm_by_polarisation": {"at 54° from c": 1.68, "at 26° from b": 1.73, "at 23° from a": 1.83}, "birefringence_at_long_wavelengths": 0.12, "birefringence_at_589_nm": 0.152, "abbe_number": 26, "onset_of_direct_absorption_at_1_per_μm_eV": 5.15, "onset_above_band_gap_eV": 1.21, "onset_of_direct_absorption_at_10_per_μm_eV": 5.18, "direct_absorption_at_589_nm_per_μm": 0, "efficiency_of_an_ideal_solar_cell_0.5_μm_thick_by_direct_absorption_percent": 0.0}, "ground_state": {"method": "r²SCAN", "program": "dft", "energy_above_hull_meV_per_atom": 126, "magnetic_order": "none"}, "notes_on_the_results": {"notes": ["Every transition is moved up by 1.10 eV, which makes the least direct gap 3.93 eV, as in HSE06. That is also its band gap.", "The transition across r²SCAN's least direct gap, at the zone-boundary point k = (0.5, 0, 0), is forbidden or nearly so: its Kane energy 2|p|²/m is under 0.01 eV. The first transition at that point whose mean Kane energy is 1 eV or more lies 1.35 eV higher.", "Direct absorption that is under 1 per μm, but can still matter in a thick piece, begins at the least direct gap of 3.93 eV.", "Some polarisation reaches 1 per μm at 5.14 eV, and at 5.43 eV all of them do, a spread of 0.29 eV. The first polarisation lies at 30° from a and the last at 34° from c, 88° apart.", "Up to 11 eV, the mean ε₂, smoothed, has 5 peaks, of which the lowest in energy and the most prominent are 8.5 at 5.3 eV, 7.1 at 6.7 eV, 3.8 at 8.3 eV and 3.8 at 9.3 eV.", "Spin–orbit coupling, which is left out, narrows the least direct gap by 0.05 eV, and may move the onsets by as much.", "The remaining notes are on the crystal's structure and ground state.", "Learned potentials relaxed some other structures of this formula and put them higher, and DFT didn't calculate them, so one may still be lower."]}, "run_times": {"this_property": ["HSE06 single point with band energies (14 atoms, 36 k-points, bands at 8 k-points): 22 s on 16 vCPUs (AMD EPYC).", "r²SCAN single point with independent-particle optics, 2 runs (14 atoms, 80 k-points): 26 s (1 k-point for the optics, 31 empty bands) and 6.3 min (58 empty bands) on 4 vCPUs (AMD EPYC).", "Together these used 33 vCPU-minutes."]}}